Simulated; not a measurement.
{"formula": "La3RhPd2In3", "space_group": "P-62m", "property": "relaxed structure and formation energy", "method": {"name": "r²SCAN", "program": "dft", "known_error": "On alloys and other crystals with few anions or none in our tests, it missed measured formation enthalpies by 0.05 eV per atom and volumes by 1.5% on average. Its competing phases and elements may have used any of our builds. Put on one zero, their energies agreed within 0.13 meV per atom in nine of ten, but about one magnetic run in fifty ended in another state."}, "notes": ["A learned potential took the relaxation's first steps, and DFT finished it. No distortion of lower symmetry was looked for, except any that an order of spins or orbitals brings, so the crystal may be unstable against one.", "The hull is built from a list of measured and predicted phases of these elements, in the same method. Most of those were relaxed by a learned potential and then loosely by DFT, which in a few left the potential's cell as it was.", "In our tests the cohesive energies of 22 transition metals missed by 0.4 eV per atom on average, and a compound carries its elements' errors in proportion.", "The states at the Fermi level are averaged over about 0.1 eV.", "Our list of phases has no other structure of this formula, so none was compared."], "structure": {"cell": {"a": 7.705, "c": 4.192}, "sites": [["La", "3f", 0.4092, 0, 0], ["Rh", "1a", 0, 0, 0], ["Pd", "2d", "1/3", "2/3", 0.5], ["In", "3g", 0.7586, 0, 0.5]], "relaxed_in": "r²SCAN", "before_relaxation": {"source": "a calculated one from the Open Quantum Materials Database", "space_group": "P-62m", "cell": {"a": 7.738, "c": 4.192}, "sites": [["La", "3f", 0.4081, 0, 0], ["Rh", "1a", 0, 0, 0], ["Pd", "2d", "1/3", "2/3", 0.5], ["In", "3g", 0.7553, 0, 0.5]]}}, "values": {"formation_energy_eV_per_atom": -0.86, "energy_above_hull_meV_per_atom": 5, "cohesive_energy_eV_per_atom": 4.49, "band_gap_eV": 0.0, "states_at_fermi_level_per_eV_per_atom": 0.69, "unenhanced_sommerfeld_coefficient_mJ_per_K2_per_mol_of_atoms": 1.62, "density_g_per_cm3": 8.3, "volume_Å3_per_atom": 23.95, "magnetic_order": "none", "dimensions_of_bonding": 3, "is_polar": false, "nearest_neighbours_Å": {"Rh–In": 2.8, "Pd–In": 2.99, "La–Pd": 3.14}, "neighbours": {"La": "4 Pd at 3.14 Å, 1 Rh at 3.15 Å, 6 In (2 at 3.41 and 4 at 3.45 Å) and 4 La at 4.04 Å", "Rh": "6 In at 2.80 Å and 3 La at 3.15 Å", "Pd": "3 In at 2.99 Å and 6 La at 3.14 Å", "In": "2 Rh at 2.80 Å, 2 Pd at 2.99 Å, 2 In at 3.22 Å and 6 La (2 at 3.41 and 4 at 3.45 Å)"}, "lowest_mixture_of_other_formulas": [{"formula": "LaPdIn", "space_group": "P-62m", "share_of_atoms": 0.667, "formation_energy_eV_per_atom": -0.886, "structure_is_from": "OQMD"}, {"formula": "LaRhIn", "space_group": "Pnma", "share_of_atoms": 0.333, "formation_energy_eV_per_atom": -0.824, "structure_is_by_analogy": true}], "energy_above_that_mixture_meV_per_atom": 5}, "notes_on_the_results": {"notes": ["The formation energy is relative to double hcp La, fcc Rh, fcc Pd (ferromagnetic in r²SCAN, unlike the real metal; the moments lower that metal by about 10 meV per Pd atom) and tetragonal In.", "No lower state came from starting with parallel spins."]}, "run_times": {"relaxation_and_ground_state": ["The learned potential PET-MAD, first guess at the structure, which DFT may not use (9 atoms): 12 s on 4 vCPUs (Intel Xeon).", "r²SCAN single point, 5 runs (9 atoms): from 13 s (225 k-points, light settings) to 25 s (588 k-points) on 4 vCPUs (AMD EPYC), summing to 1.8 min.", "r²SCAN relaxation (9 atoms, 225 k-points, 7 steps): 39 s on 4 vCPUs (AMD EPYC).", "r²SCAN relaxation (9 atoms, 588 k-points, 6 steps): 23 s on 16 vCPUs (AMD EPYC).", "r²SCAN single point with band energies (9 atoms, 250 k-points, bands at 120 k-points): 20 s on 16 vCPUs (AMD EPYC).", "Together these used 22 vCPU-minutes."]}}